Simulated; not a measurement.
{"title": "On SrF₂(111), one Sr atom takes 1 en", "sort": "ligand addition", "process": "A model of a step in thermal atomic layer etching. Materials and reagents are varied systematically, so this pair needn't be a known or workable etch.", "surface": "SrF₂(111). The reacting atom is one of the top Sr atoms, chosen for its low coordination. It starts with 7 F as neighbours, of which no F is terminal.", "notation": "Each energy is that of its equation's right side less the left, so it's negative where energy is released. What isn't in square brackets is a gas. en is ethylenediamine.", "series": [{"series": "On fluorides and fluorinated surfaces, a metal atom takes 1 en", "what_changes": "the surface", "here": "SrF₂(111)"}, {"series": "On the (111) face of a fluorite difluoride, a metal atom takes 1 en", "what_changes": "the compound", "here": "SrF₂"}, {"series": "On SrF₂(111), one Sr atom takes 1 of a neutral base", "what_changes": "the ligand", "here": "en"}], "method": {"slab": "The slab was cut from the crystal, at r²SCAN+rVV10's lattice, as a stoichiometric and nonpolar one whose ending the learned potential PET-MAD chose. Both its sides were relaxed in r²SCAN+rVV10 before its lowest atoms were held. For this record DFT relaxed all but the 18 held atoms of the slab's 81 (Sr₂₇F₅₄), in a periodic cell of 12.23 by 12.23 Å at 60° (1.29 nm²) that is 27.5 Å high.", "dft": "Plane-wave PAW DFT in our DFT code, with a cutoff of 570 eV (around which the plane waves fade out), the Γ point alone, Gaussian smearing of 0.02 eV and a dipole correction. Each gas is one molecule in a box, at the same cutoff. Structures were converged on r²SCAN+rVV10's own forces, to 0.03 eV/Å unless a doubt says otherwise, by our optimiser, in which a learned potential only chooses the next point. Each energy is then a single point with a search for lower electronic states, magnetic ones included. The values in HSE06-D3(BJ), rev-vdW-DF2, RPBE and ωB97M-V are such single points on r²SCAN+rVV10's structures, and not those methods' own minima or saddles. RPBE has no dispersion term, so can put a state that dispersion binds, as it does a large adsorbed molecule, far too high. VASP 6.6.1 repeated r²SCAN+rVV10's single points, with its own PAW datasets and a cutoff of 600 eV.", "search": "Each changed surface was searched with the potential PET-MAD-S 1.6, learned from r²SCAN without spin, with D3(BJ) added, in 144 to 480 relaxations from random starts, short hot dynamics, ligands placed anew and hops of anions. Only forms in which every ligand is whole and bonded to the reacting atom, and no other metal atom has moved by over 1.6 Å, were counted. Those counts include a deeper search, from new starts and with more moves of anions, for the surface without its Sr atom and 2 F. The vacancy was also searched without the limit on moves, which gained 0.1 eV at most. Molecules' shapes and spins were searched with the learned potential OrbMol-v2. DFT relaxed the lowest one or few of each, and its own lowest is given. A lower form may exist.", "crystal": "The bulk crystal is SrF₂ in the space group Fm-3m, relaxed in r²SCAN+rVV10, with a 6×6×6 mesh of k-points."}, "known_errors": ["This sort of step hasn't been checked against measurements on surfaces.", "A search with twice the effort and another seed led DFT to a form of one of the changed surfaces over 0.1 eV lower in 11 of 46 repeated cases (by up to 1.33 eV). Those repeats were made without any deeper search. On halides, slabs with 1.5 to 2.1 times the atoms changed 12 cases' energies by 0.076 eV on average (2.1% of their mean size), and by at most 0.22. VASP, on the same structures and where it found the same total moments, changed 26 cases' energies by 0.035 eV on average (1.3% of their mean size), and by at most 0.18. A finer k-mesh changed 24 cases' energies by 0.007 eV on average (0.2% of their mean size), and by at most 0.08.", "With two or more ligands on the atom, one search alone can miss a far lower form. ", "Molecules and crystals passed our check of the changes between like cases, against measured or tabulated enthalpies, which include the vibrations that these energies lack. r²SCAN+rVV10's mean errors, with their shares of the enthalpies' mean size, were 0.17 eV (5%) for 19 sublimations of halides, 0.10 eV (9%) for 13 gaseous dimers and adducts, 0.31 eV (33%) for 9 gas reactions that each exchange two to four F for Cl (half of it from InF₃ alone) and 0.33 eV (35%) for 4 reactions that form gaseous acetylacetonates. In the first two groups its values mostly lie above the enthalpies. On r²SCAN+rVV10's structures the four shares were 4, 8, 50 and 52% in HSE06-D3(BJ); 11, 10, 39 and 46% in rev-vdW-DF2; 43, 42, 41 and 53% in RPBE; 4, 5, 35 and 24% in ωB97M-V.", "Energies are electronic ones, extrapolated to no smearing, with no zero-point, thermal or entropy terms and no spin–orbit coupling. They hold for this slab and coverage, and the slab's size wasn't varied for this case.", "These are differences between minima. No barrier was calculated, nor any decomposition of the ligands, and each gas is the one written molecule, though some would condense or form larger ones."], "values": [{"quantity": "energy to take up the last ligand", "definition": "[the starting surface] + en → [the surface with 1 en on its Sr atom]", "eV": {"r²SCAN+rVV10": -0.92, "HSE06-D3(BJ)": -0.96, "rev-vdW-DF2": -0.8, "RPBE": -0.16, "ωB97M-V": -0.89, "r²SCAN+rVV10 in VASP": -0.92}, "agreement": "The 4 methods with dispersion agree on the sign, and span 0.16 eV, or 17% of r²SCAN+rVV10's value. RPBE, without dispersion, has the same sign as r²SCAN+rVV10."}, {"quantity": "energy for the atom to leave with its ligands", "definition": "[the surface with 1 en on its Sr atom] → [the surface without its Sr atom and 2 F] + SrF₂(en)", "eV": {"r²SCAN+rVV10": 6.27, "HSE06-D3(BJ)": 6.19, "rev-vdW-DF2": 5.67, "RPBE": 4.16, "ωB97M-V": 6.29, "r²SCAN+rVV10 in VASP": 6.26}, "agreement": "The 4 methods with dispersion agree on the sign, and span 0.62 eV, or 10% of r²SCAN+rVV10's value. RPBE, without dispersion, has the same sign as r²SCAN+rVV10."}, {"quantity": "energy for the atom to leave as its plain halide", "definition": "[the starting surface] → [the surface without its Sr atom and 2 F] + SrF₂", "eV": {"r²SCAN+rVV10": 6.8, "HSE06-D3(BJ)": 6.65, "rev-vdW-DF2": 6.22, "RPBE": 5.05, "ωB97M-V": 6.88, "r²SCAN+rVV10 in VASP": 6.78}, "agreement": "The 4 methods with dispersion agree on the sign, and span 0.66 eV, or 10% of r²SCAN+rVV10's value. RPBE, without dispersion, has the same sign as r²SCAN+rVV10."}, {"quantity": "energy of the whole removal from this site", "definition": "[the starting surface] + en → [the surface without its Sr atom and 2 F] + SrF₂(en)", "eV": {"r²SCAN+rVV10": 5.35, "HSE06-D3(BJ)": 5.23, "rev-vdW-DF2": 4.87, "RPBE": 3.99, "ωB97M-V": 5.41, "r²SCAN+rVV10 in VASP": 5.34}, "agreement": "The 4 methods with dispersion agree on the sign, and span 0.54 eV, or 10% of r²SCAN+rVV10's value. RPBE, without dispersion, has the same sign as r²SCAN+rVV10."}, {"quantity": "energy of the whole removal from the bulk crystal", "definition": "[one Sr atom's share of the bulk crystal] + en → SrF₂(en)", "eV": {"r²SCAN+rVV10": 3.19, "HSE06-D3(BJ)": 3.16, "rev-vdW-DF2": 2.85, "RPBE": 2.23, "ωB97M-V": 3.17}, "agreement": "The 4 methods with dispersion agree on the sign, and span 0.34 eV, or 11% of r²SCAN+rVV10's value. RPBE, without dispersion, has the same sign as r²SCAN+rVV10."}], "states": {"about": "All of these are r²SCAN+rVV10's, unless a key names another method. An atom's number is its place in the cell, and a bonded neighbour is any atom within about 1.3 times the sum of the covalent radii. A slab's gap and edges are those of the whole thin slab at its k-points, surface states and underside included, so they aren't the material's own. Where a molecule has no bound empty level, its LUMO is a state of its box. The dipole is the whole cell's, and is positive where its positive end is on top. Numbers differ from state to state. Positions are those of the reacting atom, its ligands and their bonded neighbours, or of the atoms around a vacancy, with the vacuum along +z.", "each": [{"state": "the starting surface", "formula": "Sr₂₇F₅₄", "bonded_neighbours_Å": {"Sr21": "F45 2.47, F70 2.49, F71 2.49, F65 2.49, F43 2.50, F63 2.50, F44 2.50"}, "bonds_that_tie_it_to_the_surface_Å": {"Sr21": [2.47, 2.49, 2.49, 2.49, 2.5, 2.5, 2.5]}, "bader_charges_e": {"Sr21": 1.72}, "gap_eV": {"r²SCAN+rVV10": 7.2, "HSE06-D3(BJ)": 8.32}, "band_edges_from_the_vacuum_eV": {"r²SCAN+rVV10": {"highest_filled": -8.15, "lowest_empty": -0.95}, "HSE06-D3(BJ)": {"highest_filled": -9.22, "lowest_empty": -0.9}}, "dipole_e_Å": 0.0, "positions_Å": "Sr21 10.19 3.53 13.45; F43 10.19 1.17 12.61; F44 12.23 4.70 12.61; F45 10.19 3.53 10.98; F63 8.15 4.70 12.61; F65 12.23 2.35 14.26; F70 10.19 5.88 14.25; F71 8.15 2.35 14.26"}, {"state": "the surface with 1 en on its Sr atom", "formula": "Sr₂₇C₂H₈N₂F₅₄", "other_starts_relaxed_by_dft_lie_higher_by_eV": [0.01, 0.04, 0.09], "bonded_neighbours_Å": {"Sr21": "F63 2.50, F44 2.51, F65 2.51, F43 2.54, F71 2.54, F45 2.54, F70 2.55, N85 2.82"}, "bonds_that_tie_it_to_the_surface_Å": {"Sr21": [2.5, 2.51, 2.51, 2.54, 2.54, 2.54, 2.55]}, "ligands'_bonds_to_metal_atoms_Å": ["en: N82–Sr24 2.91, N85–Sr21 2.82"], "rise_from_its_starting_place_Å": 0.09, "bader_charges_e": {"Sr21": 1.72, "N82": -1.11, "N85": -1.11, "sum over the ligands": 0.02}, "gap_eV": {"r²SCAN+rVV10": 5.26, "HSE06-D3(BJ)": 5.92}, "band_edges_from_the_vacuum_eV": {"r²SCAN+rVV10": {"highest_filled": -5.78, "lowest_empty": -0.52}, "HSE06-D3(BJ)": {"highest_filled": -6.53, "lowest_empty": -0.61}}, "dipole_e_Å": 0.41, "positions_Å": "Sr21 10.22 3.54 13.54; Sr24 8.13 0.02 13.51; F43 10.19 1.16 12.66; F44 12.23 4.71 12.63; F45 10.20 3.52 11.00; F63 10.19 5.92 14.28; F65 12.29 2.31 14.24; F70 8.16 4.72 12.61; F71 8.04 2.38 14.14; N82 8.72 -0.04 16.36; C83 9.41 0.67 17.45; C84 10.38 1.69 16.88; N85 9.74 2.84 16.23; H86 9.38 -0.70 15.93; H87 7.95 -0.58 16.72; H88 8.66 1.18 18.06; H89 9.95 -0.02 18.11; H90 11.04 1.20 16.16; H91 11.04 2.06 17.68; H92 8.88 2.52 15.78; H93 9.48 3.53 16.92"}, {"state": "en", "formula": "C₂H₈N₂", "other_starts_relaxed_by_dft_lie_higher_by_eV": [0.15], "bader_charges_e": {"N4": -1.04}}, {"state": "the surface without its Sr atom and 2 F", "formula": "Sr₂₆F₅₂", "other_starts_relaxed_by_dft_lie_higher_by_eV": [0.28, 0.48], "bonded_neighbours_Å": {"F62": "Sr20 2.35, Sr19 2.44, Sr18 2.46", "F42": "Sr26 2.36, Sr23 2.44, Sr8 2.46", "F43": "Sr21 2.41, Sr24 2.41, Sr9 2.51", "F44": "Sr9 2.38, Sr18 2.38, Sr8 2.38", "F68": "Sr19 2.34, Sr23 2.34", "Sr20": "F62 2.35, F50 2.39, F51 2.41, F69 2.43, F52 2.46, F65 2.49", "Sr26": "F42 2.36, F50 2.38, F53 2.41, F63 2.43, F56 2.46, F65 2.48", "Sr24": "F58 2.36, F61 2.40, F43 2.41, F67 2.44, F56 2.46, F64 2.47"}, "gap_eV": {"r²SCAN+rVV10": 5.98, "HSE06-D3(BJ)": 7.01}, "dipole_e_Å": 0.24, "positions_Å": "Sr20 8.00 7.05 13.36; Sr24 8.29 14.25 13.37; Sr26 6.03 10.44 13.36; F42 4.12 11.61 12.62; F43 6.28 15.40 12.67; F44 10.20 3.54 10.73; F62 8.04 4.81 12.62; F68 7.66 2.07 14.63"}, {"state": "SrF₂(en)", "formula": "SrC₂H₈N₂F₂", "other_starts_relaxed_by_dft_lie_higher_by_eV": [0.06], "bonded_neighbours_Å": {"Sr1": "F3 2.16, F2 2.22, H14 2.67, N7 2.70, N4 2.73"}, "bader_charges_e": {"Sr1": 1.67, "F2": -0.86, "F3": -0.86, "N4": -1.08, "N7": -1.13}, "homo_lumo_gap_eV": {"r²SCAN+rVV10": 5.4, "HSE06-D3(BJ)": 6.2}, "positions_Å": "Sr1 8.27 8.10 8.22; F2 9.06 6.31 9.27; F3 7.35 8.59 6.32; N4 9.61 9.69 9.98; C5 9.57 8.89 11.22; C6 8.15 8.69 11.72; N7 7.36 7.92 10.75; H8 9.23 10.61 10.17; H9 10.58 9.85 9.72; H10 10.01 7.91 10.99; H11 10.16 9.34 12.02; H12 7.68 9.67 11.87; H13 8.21 8.21 12.70; H14 7.80 7.01 10.61; H15 6.42 7.77 11.11"}, {"state": "SrF₂", "formula": "SrF₂", "bonded_neighbours_Å": {"Sr1": "F3 2.11, F2 2.11"}, "bader_charges_e": {"Sr1": 1.68, "F3": -0.84}}]}, "run_times": ["r²SCAN+rVV10 relaxation in our DFT code, with the learned potential PET-MAD choosing the steps, 11 runs (78 to 93 atoms): 25 to 109 s each on 16 vCPUs (AMD EPYC, Intel Xeon).", "r²SCAN+rVV10 single point in our DFT code, with a search for lower electronic states, 11 runs (78 to 93 atoms): 33 to 170 s each on 16 vCPUs (AMD EPYC, Intel Xeon, Intel Xeon 6975P-C).", "search for low forms with the learned potential PET-MAD and D3(BJ), 5 runs (78 to 93 atoms): 1,191 to 2,594 s each on 16 vCPUs (AMD EPYC, Intel Xeon).", "search for low forms with the learned potential PET-MAD and D3(BJ) (81 atoms): 1,567 s on 32 vCPUs (AMD EPYC).", "rev-vdW-DF2 single point in our DFT code, with a search for lower electronic states, 4 runs (78 to 93 atoms): 29 to 77 s each on 16 vCPUs (AMD EPYC, Intel Xeon 6975P-C).", "RPBE single point in our DFT code, with a search for lower electronic states, 4 runs (78 to 93 atoms): 20 to 66 s each on 16 vCPUs (AMD EPYC, Intel Xeon Platinum 8488C).", "HSE06-D3(BJ) single point in our DFT code, with a search for lower electronic states, 3 runs (78 to 81 atoms): 13 to 14 s each on one H200.", "ωB97M-V single point in our DFT code, with a search for lower electronic states, 2 runs (78 to 81 atoms): 20 to 23 s each on one H200.", "HSE06-D3(BJ) single point in our DFT code, with a search for lower electronic states (93 atoms): 16 s on one H100.", "ωB97M-V single point in our DFT code, with a search for lower electronic states, 2 runs (78 to 93 atoms): 22 to 31 s each on one H100.", "search for a molecule's low forms with the learned potential OrbMol-v2, 3 runs (3 to 15 atoms): 8 to 46 s each on 8 vCPUs (AMD EPYC, Intel Xeon).", "r²SCAN+rVV10 relaxation of a molecule in our DFT code, with the learned potential OrbMol-v2 choosing the steps, 5 runs (3 to 15 atoms): 18 to 104 s each on 16 vCPUs (AMD EPYC, Intel Xeon).", "r²SCAN+rVV10 single point of a molecule in our DFT code, with a search for lower electronic states, 5 runs (3 to 15 atoms): 29 to 70 s each on 8 vCPUs (AMD EPYC).", "rev-vdW-DF2 single point of a molecule in our DFT code, with a search for lower electronic states, 3 runs (3 to 15 atoms): 26 to 59 s each on 8 vCPUs (AMD EPYC).", "RPBE single point of a molecule in our DFT code, with a search for lower electronic states, 3 runs (3 to 15 atoms): 10 to 36 s each on 8 vCPUs (AMD EPYC).", "HSE06-D3(BJ) single point of a molecule in our DFT code, with a search for lower electronic states, 2 runs (3 to 12 atoms): 25 to 32 s each on 8 vCPUs (AMD EPYC).", "ωB97M-V single point of a molecule in our DFT code, with a search for lower electronic states, 2 runs (3 to 12 atoms): 75 to 86 s each on 8 vCPUs (AMD EPYC).", "HSE06-D3(BJ) single point of a molecule in our DFT code, with a search for lower electronic states (15 atoms): 15 s on one H100.", "ωB97M-V single point of a molecule in our DFT code, with a search for lower electronic states (15 atoms): 20 s on one H100.", "r²SCAN+rVV10 single point of the bulk crystal in our DFT code, with a search for lower electronic states (3 atoms): 4 s on 16 vCPUs (AMD EPYC).", "rev-vdW-DF2 single point of the bulk crystal in our DFT code, with a search for lower electronic states (3 atoms): 4 s on 16 vCPUs (AMD EPYC).", "RPBE single point of the bulk crystal in our DFT code, with a search for lower electronic states (3 atoms): 3 s on 16 vCPUs (AMD EPYC).", "HSE06-D3(BJ) single point of the bulk crystal in our DFT code, with a search for lower electronic states (3 atoms): 30 s on 16 vCPUs (AMD EPYC).", "ωB97M-V single point of the bulk crystal in our DFT code, with a search for lower electronic states (3 atoms): 18 s on one H200."]}